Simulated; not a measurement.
{"formula": "C12H16AgBF4N4O2", "space_group": "P-4", "property": "lattice thermal conductivity", "of": {"temperature_K": 300}, "method": {"name": "the phonons' Boltzmann equation with three-phonon, four-phonon and isotope scattering, and wave-like tunnelling between branches, on forces from r²SCAN+rVV10", "program": "The DFT code, phono3py 4.13 and FourPhonon 1.3, with our own scripts for the force constants", "known_error": "In our tests near 300 K, some in PBEsol, crystals that were too anharmonic for this method or had imaginary modes came out at 0.3 to 4 times the measured value."}, "notes": ["An element's sites are numbered in the order in which the structure lists them.", "Wavevectors q are in the reciprocal axes of the conventional cell.", "The remaining notes are on the crystal's structure and ground state.", "r²SCAN+rVV10 puts Cu's and Ag's filled d levels too high, so such a compound's gap is typically 0.6 to 1.1 eV too narrow, and can close."], "caution": "Some of these results are doubtful; see the notes after them.", "values": {"conductivity_W_per_m_K": null}, "structure": {"cell": {"a": 8.59, "c": 5.483}, "sites": [["Ag", "1a", 0, 0, 0], ["B", "1c", 0.5, 0.5, 0], ["C", "4h", 0.0979, 0.4077, 0.2218], ["C", "4h", 0.156, 0.2407, 0.5767], ["C", "4h", 0.2219, 0.3311, 0.3795], ["O", "2g", 0, 0.5, 0.3713], ["N", "4h", 0.1022, 0.1702, 0.7341], ["H", "4h", 0.0283, 0.3199, 0.1266], ["H", "4h", 0.1576, 0.4794, 0.0858], ["H", "4h", 0.2985, 0.4187, 0.4598], ["H", "4h", 0.2938, 0.2546, 0.2664], ["F", "4h", 0.3936, 0.4198, 0.8524]], "relaxed_in": "r²SCAN+rVV10", "starting_structure": "a measured one from the Crystallography Open Database"}, "ground_state": {"method": "r²SCAN+rVV10", "program": "dft", "energy_above_hull_meV_per_atom": 293, "magnetic_order": "none"}, "notes_on_the_results": {"notes": ["The conductivity isn't settled, since at 300 K the calculated widths of its phonons are on average 41.6% of their frequencies, counting none as over 100%, and we trust this perturbation theory only up to 8%. Without four-phonon scattering, whose calculated rates are unsure once they are so high, the mean width would be 8.1%. The fitted force constants give no imaginary phonon.", "Much of the heat would pass by tunnelling between modes, which this method overestimates in a crystal of weakly bound layers, chains or molecules. The solution itself came to 2.43 W/(m K), as a mean over directions. That and the figures below may be far off, and count as no values. In our tests, crystals that were too anharmonic mostly came out at 0.4 to 0.9 times their measured conductivities, but CuI at 4 times. The force constants were fitted to the forces in 70 randomly displaced supercells, with Born charges found by perturbation theory with r²SCAN.", "By direction, the solution came to 2.49 W/(m K) in the plane of a and b, and 2.32 along c. The lowest isn't settled, since much of it is tunnelling between modes, which this method overestimates across weakly bound layers or chains.", "The heat capacity is 1.77 MJ/(m³ K). In displacements as large as classical thermal motion's, the cubic forces are 15% of the harmonic ones. The strongest bonds set that figure, which says little of a loosely held atom. Over all the modes, most of which carry little heat, the phonons' widths are on average 41.6% of their frequencies, and would be 8.1% without four-phonon scattering. Four-phonon collisions make 46% of the scattering of those that carry the heat.", "Half of the heat is carried by phonons below 25 cm⁻¹, and nine tenths below 72, in a spectrum that reaches 3101 and whose widest gap runs from 1506 to 2326. Half is carried by free paths of over 3.8 nm, in modes that hold 0.37% of the heat capacity. Half is carried by phonons that are faster than 1.6 km/s, and half by those that live longer than 1.9 ps. These medians follow whichever modes still carry the heat, so more scattering can raise them.", "By frequency, in steps of 20 cm⁻¹ from zero, the shares of the heat are 36, 48, 4, 2, 2, 2, 1 and 1%, with 4% above 160. By branch, counted from the lowest at each wavevector, the first 6 carry 34, 32, 18, 2, 1 and 1%, and the other 114 together 12%.", "These are the 8 modes with the largest shares of the heat on this mesh of 175 wavevectors, each with its number of equivalent wavevectors, its frequency, speed and lifetime, and their joint share: branch 2 at q = (1/5, 0, 0), ×4, 18 cm⁻¹, 2.1 km/s, 4.7 ps, 11.6%; branch 3 at q = (1/5, 0, 0), ×4, 25 cm⁻¹, 2.9 km/s, 1.9 ps, 8.6%; branch 1 at q = (1/5, 0, 0), ×4, 14 cm⁻¹, 1.7 km/s, 5.1 ps, 8.3%; branch 3 at q = (0, 0, 1/7), ×2, 28 cm⁻¹, 2.9 km/s, 2.1 ps, 5.7%; branch 1 at q = (2/5, 0, 1/7), ×8, 25 cm⁻¹, 1.6 km/s, 2.6 ps, 5.0%; branch 2 at q = (1/5, 0, 1/7), ×8, 23 cm⁻¹, 1.7 km/s, 1.5 ps, 4.4%; branch 2 at q = (1/5, 1/5, 0), ×4, 26 cm⁻¹, 1.9 km/s, 2.6 ps, 4.4%; branch 1 at q = (1/5, 1/5, 1/7), ×8, 18 cm⁻¹, 1.5 km/s, 2.3 ps, 4.3%. The modes nearest Γ also stand for the longer waves that the mesh misses, so their shares, and those of the lowest frequencies, depend on the mesh. The four-phonon rates are sampled at random, so the lifetime and share of a mode that is scattered mostly that way can be far off.", "It would be 4% higher without four-phonon scattering, the same with one isotope of each element, and the same by relaxation times. Tunnelling between modes gives 97% of it, or 2.4 W/(m K), which is left out of the shares of the heat above. In grains of 100 nm, whose walls scatter every phonon, it is 2.43 W/(m K), or 100% as much. That includes 2.4 W/(m K) of tunnelling, which was calculated again with the walls' scattering added to the modes' widths. Of the heat in those grains, tunnelling aside, half is carried below 25 cm⁻¹ and nine tenths below 80, and the lowest three branches carry 83%. Tunnelling isn't calculated again for the mean values without four-phonon scattering and with one isotope of each element, but is held at 2.4 W/(m K).", "By the fitted force constants, the lowest optical mode at Γ is 41 cm⁻¹, moving the atoms mostly perpendicular to c, with 39% of its kinetic energy on Ag, 25% on C (11% on C1) and 19% on F; and the lowest mode of the waves that double the cell, at X, is 25 cm⁻¹, moving the atoms mostly perpendicular to c, with 60% of its kinetic energy on Ag and 20% on C. Under 40 cm⁻¹ the fit can be off by tens of cm⁻¹, and can hide a weak instability. A mode can be low because its atoms are heavy, so these shares needn't show which atom is held most loosely.", "At 300 K its phonons are strongly damped. Heat then also shifts their frequencies, which is left out, and can change the value by a third or more. The widths and the four-phonon share may be too high, and the conductivity too low, since the crystal has stiff bonds, with phonons up to 3101 cm⁻¹, and where such bonds swing, as in a molecular ion, this method can overstate four-phonon scattering. Hydrogen's zero-point motion is large, and its effect on the force constants is left out. In our test, r²SCAN gave LiH 1.5 times its measured conductivity, and NaH 3 times a pressed pellet's.", "In its harmonic spectrum, by frozen waves, a mode at Γ or on the zone's boundary is too soft, beside the calculation's noise, to be sure of its frequency or that it's real.", "The remaining notes are on the crystal's structure and ground state.", "Its volume ends 12% smaller than in the measured structure from which it began. The calculation leaves out thermal and zero-point expansion."]}, "run_times": {"this_property": ["Drawing of randomly displaced supercells: 8 s on 4 vCPUs (AMD EPYC).", "r²SCAN+rVV10 single point, 74 runs: from 8 s (200 atoms, 1 k-point) to 38 s (200 atoms, 4 k-points) on 16 vCPUs, summing to 18 min.", "r²SCAN DFPT permittivity and Born charges with their ground state (40 atoms, 24 k-points, further k-points of its own for the field's response): 13 s on 16 vCPUs (AMD EPYC).", "phono3py and FourPhonon, phonon Boltzmann transport with three-phonon scattering and randomly sampled four-phonon processes, after a fit of force constants to given forces (40 atoms, 175 three-phonon q-points): 16 min on 16 vCPUs (AMD EPYC).", "Together these used 9.2 vCPU-hours."]}}